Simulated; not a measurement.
{"formula": "K2SrCdSb2", "space_group": "Pmc2_1", "property": "spontaneous polarisation and its reversal", "method": {"name": "r²SCAN+rVV10, by the Berry phase along a path from a relaxed non-polar structure, at 0 K", "program": "The DFT code, with our own scripts for that structure, the path, the branch and the barrier", "known_error": "No measurement tests this route's polarisation, but those of 22 ferroelectric phases were typically 28% from the measured ones in our tests."}, "notes": ["The polarisation by this route is the change from the reference, a non-polar structure halfway to the reversed crystal, on the one branch that the Berry phase follows over 11 points of a path from there to the crystal, which are interpolated and not relaxed. It is the charge that this route carries, and one that moves other atoms, or turns whole molecules, can give another size or the opposite sign.", "The reference was relaxed with its symmetry held, and is given with its own axes, origin and order of sites.", "The reference is the top of the path. Another route could be easier.", "The ideal field comes from the path's steepest slope of the energy against the polarisation, with the whole crystal turning over at once. Real crystals switch at far lower fields, by moving the walls between domains, if they don't break down first.", "References were sought only in the crystal's primitive cell. An antipolar order that needs a larger cell wasn't tried, and could lie far lower, even below the crystal.", "The search can miss a real ferroelectric, as in our tests it did NaNO₂, which reverses by turning its groups.", "Spin–orbit coupling, which the path leaves out, may narrow the gap along it, and if it closes the gap the polarisation doesn't hold.", "The remaining notes are on the crystal's structure and ground state.", "Without spin–orbit coupling, a narrow gap in r²SCAN+rVV10 of a compound of Sb, Te, Hg or Tl can be too wide as well as too narrow.", "With spin–orbit coupling a gap in r²SCAN+rVV10 is usually too narrow, so it needn't be nearer the real one than the gap without."], "caution": "Some of these results are doubtful; see the notes after them.", "structure": {"cell": {"a": 4.942, "b": 9.827, "c": 8.185}, "sites": [["K", "2a", 0, 0.1616, 0], ["K", "2b", 0.5, 0.0761, 0.3141], ["Sr", "2a", 0, 0.4544, 0.343], ["Cd", "2b", 0.5, 0.3241, 0.6884], ["Sb", "2a", 0, 0.1844, 0.5904], ["Sb", "2b", 0.5, 0.3898, 0.0576]], "relaxed_in": "r²SCAN+rVV10", "starting_structure": "a calculated one from the Materials Project"}, "values": {"spontaneous_polarisation_μC_per_cm2": null, "switching_barrier_upper_bound_meV_per_atom": 100, "polar_well_depth_upper_bound_meV_per_atom": 58.9, "ideal_switching_field_upper_bound_MV_per_cm": 24.3, "polarisation_by_this_route_μC_per_cm2": 29.5, "its_components_along_the_axes_μC_per_cm2": {"c": 29.5}, "quanta_between_branches_μC_per_cm2": {"c": 33.0}, "shifts_along_the_polarisation_Å": {"K1": 0.76, "K2": 0.6, "Sr": 0.16, "Cd": 0.94, "Sb1": 0.13, "Sb2": -0.13}, "reference_band_gap_eV": 0.17, "reference_energy_above_the_crystal_meV_per_atom": 100, "reference_structure": {"space_group": "P2/c", "cell": {"a": 4.773, "b": 10.038, "c": 9.067, "beta": 92.97}, "sites": [["K", "4g", 0.2881, 0.374, 0.417], ["Sr", "2a", 0, 0, 0], ["Cd", "2f", 0.5, 0.8204, 0.25], ["Sb", "2e", 0, 0.6703, 0.25], ["Sb", "2f", 0.5, 0.0976, 0.25]]}}, "ground_state": {"method": "r²SCAN+rVV10", "program": "dft", "energy_above_hull_meV_per_atom": 0, "magnetic_order": "none"}, "notes_on_the_results": {"notes": ["The polarisation is given as this route's and not as the crystal's, since only long routes were found, and those can differ widely in the charge that they carry.", "The shifts of the crystal's sites run from the reference to the crystal, and are measured from the mean of the Sb atoms. The largest shift in any direction is 1.65 Å, of K.", "The path has a gap at every point that was calculated.", "Another reference, in space group Pmma, lies 58.9 meV per atom above the crystal, so the polar well is at most that deep. It gives no polarisation, since it has no gap, or one under 0.15 eV, in r²SCAN+rVV10 (whose gaps are usually too narrow).", "The search found only far references, which take a large shear, or a shift of over 1.2 Å for some atom or 0.56 Å as a root mean square. A real crystal may well not switch by so long a route."]}, "run_times": {"this_property": ["The learned potential PET-OMat, screening of polarisation-switching paths (12 atoms, 2 paths): 13 s on 4 vCPUs (AMD EPYC).", "r²SCAN+rVV10 relaxation, 5 runs (12 atoms): from 10 s (108 k-points, 3 steps) to 31 s (54 k-points, 7 steps) on 16 vCPUs (Intel Xeon), summing to 82 s.", "r²SCAN+rVV10 single point (12 atoms, 240 k-points): 12 s on 16 vCPUs (Intel Xeon).", "r²SCAN+rVV10 single point with band energies, 5 runs (12 atoms): from 5 s (63 k-points, bands at 5 k-points) to 26 s (108 k-points, bands at 350 k-points) on 16 vCPUs (Intel Xeon), summing to 70 s.", "r²SCAN+rVV10 single point with band energies (12 atoms, 108 k-points, bands at 4 k-points): 18 s on 4 vCPUs (Intel Xeon).", "r²SCAN+rVV10 single point with Berry-phase polarisation, 10 runs (12 atoms, 112 k-points): 54 s to 2.5 min each on 16 vCPUs (Intel Xeon), summing to 18 min.", "r²SCAN+rVV10 single point with Berry-phase polarisation (12 atoms, 112 k-points): 1.8 min on 4 vCPUs (Intel Xeon).", "Together these used 5.7 vCPU-hours."]}}